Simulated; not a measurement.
{"material": "amorphous SiO₂/largely crystalline HfO₂ with an oxide layer of 75% Gd and 25% Dy", "family": "dipole layers between amorphous silica and largely crystalline hafnia", "design": {"dopant": "Dy", "codopant": "Gd", "share": 75}, "added_cations_1e14_per_cm2": {"Dy": 1.81, "Gd": 5.44}, "method": "Learned potentials made this structure. NEP89 quenched the two films, and PET-MAD relaxed them, and then, with every mass set to 25 u, melted the middle of the stack at 5000 K, held it at 3200 K for 4.5 ps, cooled it to 1400 K in 9 ps and then to 100 K, and relaxed it. r²SCAN in VASP at 420 eV (PAW, Γ point, dipole correction) then relaxed it for up to 12 steps, towards 0.12 eV/Å. Atoms tagged 0 stayed where the potentials put them, and those tagged 2 moved as one body. A threshold shift is the vacuum step of a blank, which is the same stack with a layer of HfO₂, less this stack's. The learned potential is poor for open 4f shells, so it melted Y in place of Dy, and only the DFT relaxation tells the two apart. There Dy is trivalent, with its 4f electrons held in the core, so their levels are left out of the gap. The learned potential is poor for open 4f shells, so it melted Y in place of Gd, and only the DFT relaxation tells the two apart. There Gd is trivalent, with its 4f electrons held in the core, so their levels are left out of the gap. Our DFT code has no PAW file of Eu, Gd or Yb with 4f in the core, so VASP calculated these cells. The undoped ones are our DFT code's.", "check_against_measurements": "This method missed its check: for six elements, differences between mean shifts were 0.32 V off, where 0.25 was allowed and predicting no change gives 0.44. That supports a large change's direction, and not its size. The other quantities are unchecked. Measured with Dy alone, in other stacks: about −0.25 V from a 1 nm cap, of which an unknown share reached the interface (Van Elshocht et al., Journal of Vacuum Science and Technology B 27, 209, 2009). Measured with Gd alone, in other stacks: about −0.35 V from a cap of unknown dose, though +0.11 V without the gate's silicon overlayer (Caraveo-Frescas et al., Applied Physics Letters, 2012).", "limits": "There is no silicon channel, gate metal or fixed charge, and the layer was put at the interface by hand. The potentials have no explicit long-range electrostatics. PET-MAD's energies favour large dipoles more than r²SCAN's do, so it probably exaggerates differences between layers. The slab's free faces can set its gap. The melt's height is fixed by an assumed volume for each oxide, which the added thickness mostly repeats.", "note": "This is one small glass. Its step scatters from glass to glass by 0.6 to 1.2 V, depending on the layer, so only the mean of many is a prediction. A state's shares are of its weight inside VASP's PAW spheres, and another division would give other shares.", "caution": "Some of these results are doubtful; see the notes after them.", "zero_of_the_shifts": "The blank only adds HfO₂ to HfO₂, which should shift nothing, yet its vacuum step lies 0.26 ± 0.05 V from that of the stack with no layer, for an unknown cause. So the zero of these shifts is unsure by about that much, and those from the blank were mostly more negative than the measured ones.", "threshold_shift_of_all_cells_V": {"mean": -0.475, "standard_error": 0.069, "cells": 128, "mean_from_the_stack_with_no_layer": -0.21}, "r2SCAN": {"vacuum_step_hafnia_less_silica_eV": -2.189, "slab_gap_eV": 2.878, "highest_filled_state_shares": {"Si": 0.0, "O": 0.94, "Hf": 0.0, "Gd": 0.03, "Dy": 0.04}, "lowest_empty_state_shares": {"Si": 0.0, "O": 0.16, "Hf": 0.74, "Gd": 0.09, "Dy": 0.0}, "threshold_shift_V": 0.496, "largest_force_left_eV_per_angstrom": 0.19, "dopants": {"Dy": {"effective_coordination_number": 5.01, "oxygen_bond_angstrom": 2.236, "share_of_its_oxygens_on_Si": 0.55, "share_of_its_oxygens_on_Hf": 0.45}, "Gd": {"effective_coordination_number": 5.39, "oxygen_bond_angstrom": 2.282, "share_of_its_oxygens_on_Si": 0.55, "share_of_its_oxygens_on_Hf": 0.66}}, "Si_O_Si_bridges": 40, "oxygens_on_one_Si": 16, "O_O_bonds": 0}, "structure_from_the_learned_potentials": {"cell_angstrom": [10.5, 10.5, 29.0], "elements": "Si O O O O O Si O O O O O Si Si O Si O O O Si O O O Si O Si Si Si O O Si Si O Si Si Si O O O Si Si O Si O O Si O O O O O Si O Si O O O O Si O Si O Si O O O O O O O O O O O O O O O Hf Hf O O O O O Hf Hf Hf Hf O O O O O O O Hf O Hf Hf O Hf O Hf Hf O O O O O Hf O O O O O O Hf O O O Hf O O Hf Hf O Hf O O Hf O Hf Hf O Hf O O O O O O Hf Hf O Gd Gd O Dy O Dy O Gd Gd O O O O O O O Gd Gd O", "tags": "11011111001111111000010010000111011000100000100000101010101000101110011111122212122121211121221121222221222111211212211212111112221221221112221111111111111111111111", "positions_angstrom": [[0.012, 10.261, 13.535], [2.115, 4.881, 15.332], [5.498, 1.942, 7.626], [5.304, 7.588, 11.915], [7.665, 0.889, 13.721], [3.54, 7.354, 10.047], [2.349, 6.564, 9.282], [10.325, 3.776, 15.84], [8.62, 5.064, 6.526], [3.021, 6.167, 7.832], [0.029, 0.894, 12.389], [7.142, 5.304, 11.365], [4.887, 8.161, 10.458], [7.13, 1.939, 12.629], [3.7, 4.322, 13.331], [8.95, 3.875, 16.702], [8.12, 7.738, 11.126], [2.45, 4.68, 5.623], [6.457, 4.384, 7.855], [3.416, 8.642, 6.087], [3.221, 0.674, 7.266], [8.27, 5.938, 9.035], [1.993, 8.897, 6.883], [6.089, 3.212, 6.804], [7.926, 5.09, 16.403], [8.752, 9.887, 7.148], [2.376, 6.126, 6.318], [6.188, 8.374, 7.638], [5.011, 3.895, 5.8], [4.014, 1.531, 9.754], [0.687, 5.035, 11.421], [4.627, 0.81, 11.088], [9.232, 0.253, 5.849], [8.281, 6.214, 10.66], [1.409, 3.594, 16.13], [0.744, 7.982, 7.41], [3.233, 3.182, 7.619], [9.786, 8.64, 7.321], [1.099, 7.558, 8.944], [7.53, 5.58, 7.642], [8.826, 3.444, 6.427], [0.48, 1.343, 7.466], [0.002, 1.269, 5.907], [3.533, 9.895, 5.057], [1.783, 5.357, 10.222], [3.462, 3.5, 6.019], [7.404, 2.807, 5.956], [4.726, 8.61, 7.02], [8.807, 0.345, 8.468], [3.287, 2.171, 5.113], [3.274, 6.856, 14.058], [3.953, 1.818, 8.168], [8.464, 2.512, 11.845], [2.821, 0.724, 5.66], [0.506, 3.455, 11.78], [9.991, 2.781, 5.5], [6.154, 3.094, 13.283], [9.069, 2.975, 7.969], [2.594, 5.41, 13.764], [6.768, 6.92, 7.22], [9.789, 1.638, 8.526], [0.836, 6.633, 6.48], [10.023, 2.182, 11.55], [7.237, 9.408, 6.974], [6.172, 1.189, 11.446], [10.303, 1.814, 10.007], [1.34, 5.624, 12.797], [3.229, 7.18, 5.406], [1.272, 0.677, 5.146], [9.788, 5.7, 11.11], [8.055, 2.551, 16.427], [5.951, 8.369, 9.257], [4.121, 5.435, 20.262], [8.89, 5.292, 20.338], [0.822, 8.944, 19.66], [10.14, 5.425, 23.894], [2.083, 5.431, 23.933], [7.651, 3.683, 22.125], [2.553, 1.823, 18.378], [0.935, 0.175, 23.514], [10.447, 0.563, 15.025], [10.177, 3.675, 21.937], [2.084, 8.924, 23.933], [6.285, 2.105, 20.004], [4.884, 5.437, 23.875], [7.66, 8.966, 18.496], [3.515, 8.93, 22.399], [10.193, 0.261, 19.635], [1.712, 10.36, 15.762], [3.734, 9.02, 20.25], [4.886, 1.936, 23.877], [1.0, 6.011, 19.418], [10.177, 7.177, 21.937], [4.926, 7.182, 21.916], [9.038, 0.014, 18.045], [3.482, 7.281, 18.43], [8.768, 5.433, 22.421], [6.244, 9.044, 20.05], [8.767, 1.933, 22.421], [0.935, 7.178, 23.516], [7.653, 7.185, 22.126], [6.176, 0.185, 23.509], [4.884, 8.934, 23.873], [2.45, 9.0, 18.56], [0.936, 3.676, 23.516], [2.397, 0.177, 22.115], [4.925, 3.68, 21.92], [3.671, 1.885, 20.199], [6.973, 6.824, 14.196], [1.598, 3.62, 17.746], [6.177, 3.684, 23.508], [8.972, 1.908, 20.31], [6.361, 7.214, 18.298], [7.324, 5.434, 23.938], [6.272, 0.004, 17.938], [2.399, 3.68, 22.118], [10.14, 8.933, 23.893], [6.72, 6.852, 16.19], [3.756, 0.1, 18.174], [2.086, 1.926, 23.933], [5.646, 9.573, 14.02], [6.177, 7.184, 23.505], [4.928, 8.063, 16.171], [1.091, 1.842, 19.749], [4.976, 7.328, 19.76], [7.898, 3.524, 19.792], [1.501, 9.612, 13.747], [3.516, 1.929, 22.401], [7.327, 1.936, 23.943], [7.649, 0.186, 22.127], [4.818, 3.606, 19.765], [7.324, 8.936, 23.939], [3.515, 5.432, 22.401], [5.249, 0.268, 19.715], [2.396, 7.18, 22.114], [8.767, 8.935, 22.42], [1.283, 0.296, 17.744], [4.172, 3.078, 17.948], [5.233, 5.412, 15.973], [4.924, 0.183, 21.92], [10.144, 1.926, 23.89], [10.175, 0.173, 21.934], [10.041, 7.221, 19.747], [5.383, 10.019, 16.012], [7.365, 8.986, 16.228], [8.416, 0.486, 15.783], [3.732, 9.064, 13.238], [9.299, 3.755, 18.303], [3.372, 6.648, 16.354], [9.34, 9.213, 13.628], [5.839, 5.402, 12.95], [4.403, 9.68, 10.901], [0.488, 4.023, 19.775], [4.1, 2.186, 14.127], [5.494, 1.595, 15.704], [2.019, 8.544, 16.589], [2.188, 2.21, 15.7], [3.717, 0.992, 12.407], [9.015, 7.49, 18.122], [8.89, 9.064, 20.275], [6.415, 4.334, 18.759], [6.014, 3.492, 16.675], [7.406, 8.612, 12.948], [3.547, 10.462, 15.095]]}, "structure_after_r2SCAN": {"cell_angstrom": [10.5, 10.5, 29.0], "elements": "Si O O O O O Si O O O O O Si Si O Si O O O Si O O O Si O Si Si Si O O Si Si O Si Si Si O O O Si Si O Si O O Si O O O O O Si O Si O O O O Si O Si O Si O O O O O O O O O O O O O O O Hf Hf O O O O O Hf Hf Hf Hf O O O O O O O Hf O Hf Hf O Hf O Hf Hf O O O O O Hf O O O O O O Hf O O O Hf O O Hf Hf O Hf O O Hf O Hf Hf O Hf O O O O O O Hf Hf O Gd Gd O Dy O Dy O Gd Gd O O O O O O O Gd Gd O", "tags": "11011111001111111000010010000111011000100000100000101010101000101110011111122212122121211121221121222221222111211212211212111112221221221112221111111111111111111111", "positions_angstrom": [[0.198, 10.412, 13.46], [2.381, 5.157, 15.259], [5.498, 1.942, 7.626], [5.347, 7.672, 11.882], [7.878, 1.063, 13.585], [3.556, 7.514, 9.996], [2.399, 6.646, 9.267], [10.545, 4.162, 15.634], [8.62, 5.064, 6.526], [3.021, 6.167, 7.832], [0.196, 1.133, 12.414], [7.294, 5.406, 11.35], [4.922, 8.253, 10.436], [7.275, 2.123, 12.522], [3.897, 4.633, 13.208], [9.195, 4.352, 16.517], [8.168, 7.87, 10.975], [2.45, 4.68, 5.623], [6.457, 4.384, 7.855], [3.416, 8.642, 6.087], [3.221, 0.674, 7.266], [8.326, 5.955, 8.997], [1.993, 8.897, 6.883], [6.089, 3.212, 6.804], [8.19, 5.566, 16.193], [8.752, 9.887, 7.148], [2.376, 6.126, 6.318], [6.188, 8.374, 7.638], [5.011, 3.895, 5.8], [4.051, 1.586, 9.75], [0.787, 5.194, 11.404], [4.742, 0.925, 11.058], [9.232, 0.253, 5.849], [8.388, 6.328, 10.595], [1.606, 3.872, 15.946], [0.744, 7.982, 7.41], [3.233, 3.182, 7.619], [9.786, 8.64, 7.321], [1.108, 7.585, 8.946], [7.53, 5.58, 7.642], [8.826, 3.444, 6.427], [0.48, 1.343, 7.466], [0.002, 1.269, 5.907], [3.533, 9.895, 5.057], [1.909, 5.445, 10.234], [3.462, 3.5, 6.019], [7.404, 2.807, 5.956], [4.726, 8.61, 7.02], [8.807, 0.345, 8.468], [3.287, 2.171, 5.113], [3.364, 7.146, 14.005], [3.953, 1.818, 8.168], [8.584, 2.682, 11.714], [2.821, 0.724, 5.66], [0.598, 3.615, 11.709], [9.991, 2.781, 5.5], [6.329, 3.286, 13.194], [9.069, 2.975, 7.969], [2.763, 5.677, 13.682], [6.768, 6.92, 7.22], [9.789, 1.638, 8.526], [0.836, 6.633, 6.48], [10.148, 2.33, 11.487], [7.237, 9.408, 6.974], [6.293, 1.318, 11.392], [10.383, 1.837, 9.977], [1.444, 5.781, 12.784], [3.229, 7.18, 5.406], [1.272, 0.677, 5.146], [9.91, 5.888, 11.064], [8.283, 3.024, 16.317], [5.988, 8.42, 9.247], [4.547, 5.881, 20.126], [9.35, 5.743, 20.178], [1.248, 9.364, 19.541], [10.644, 5.882, 23.72], [2.587, 5.888, 23.76], [8.155, 4.14, 21.952], [2.942, 2.198, 18.3], [1.439, 0.632, 23.34], [10.535, 0.621, 14.991], [10.681, 4.131, 21.763], [2.588, 9.381, 23.76], [6.708, 2.541, 19.781], [5.388, 5.894, 23.702], [8.065, 9.343, 18.337], [4.019, 9.386, 22.225], [10.612, 0.666, 19.471], [1.892, 10.676, 15.686], [4.19, 9.465, 20.101], [5.39, 2.393, 23.703], [1.415, 6.441, 19.126], [10.681, 7.634, 21.764], [5.43, 7.638, 21.743], [9.412, 0.419, 17.918], [3.901, 7.713, 18.31], [9.272, 5.889, 22.248], [6.684, 9.471, 19.885], [9.271, 2.39, 22.247], [1.439, 7.634, 23.342], [8.157, 7.641, 21.952], [6.68, 0.642, 23.335], [5.388, 9.391, 23.699], [2.868, 9.414, 18.448], [1.44, 4.133, 23.342], [2.901, 0.634, 21.942], [5.429, 4.137, 21.747], [4.133, 2.307, 20.058], [7.18, 7.214, 14.028], [1.846, 3.836, 17.55], [6.681, 4.14, 23.335], [9.435, 2.403, 20.128], [6.737, 7.634, 18.127], [7.828, 5.891, 23.764], [6.684, 0.42, 17.766], [2.903, 4.137, 21.945], [10.644, 9.39, 23.719], [6.938, 7.279, 15.98], [4.165, 0.514, 18.048], [2.59, 2.383, 23.76], [5.824, 9.915, 13.946], [6.681, 7.641, 23.332], [5.128, 8.406, 16.005], [1.533, 2.222, 19.676], [5.402, 7.762, 19.596], [8.286, 3.971, 19.625], [1.728, 9.888, 13.722], [4.02, 2.386, 22.228], [7.831, 2.393, 23.77], [8.153, 0.643, 21.953], [5.212, 4.052, 19.614], [7.828, 9.393, 23.766], [4.019, 5.889, 22.227], [5.696, 0.69, 19.544], [2.9, 7.636, 21.94], [9.271, 9.392, 22.246], [1.66, 0.687, 17.684], [4.439, 3.572, 17.836], [5.463, 5.814, 15.767], [5.428, 0.64, 21.746], [10.648, 2.383, 23.716], [10.679, 0.63, 21.761], [10.492, 7.652, 19.58], [5.594, 10.363, 15.906], [7.611, 9.322, 16.099], [8.521, 0.93, 15.754], [3.897, 9.278, 13.232], [9.6, 4.25, 18.103], [3.571, 6.976, 16.285], [9.65, 9.258, 13.315], [6.021, 5.687, 12.916], [4.548, 9.796, 10.904], [0.856, 4.432, 19.563], [4.269, 2.449, 14.006], [5.755, 1.914, 15.609], [2.31, 8.904, 16.542], [2.277, 2.482, 15.419], [3.839, 1.153, 12.366], [9.444, 7.927, 17.992], [9.329, 9.497, 20.125], [6.776, 4.779, 18.62], [6.238, 3.91, 16.488], [7.611, 8.999, 12.74], [3.746, 10.808, 15.089]]}, "notes_on_the_results": {"known_limit": "Where our DFT code holds a lanthanide's 4f shell in the core, it uses pslibrary's PAW files with an added f projector. That projector was set by agreement with VASP, so a repeat in VASP isn't wholly independent. "}, "run_times": ["melt and quench of 2 cells with the learned potential PET-MAD, 64 runs (164 atoms): 1,963 to 4,196 s each on 4 vCPUs (AMD EPYC, Intel Xeon).", "r²SCAN relaxation in VASP, 128 runs (164 atoms): 984 to 3,728 s each on 16 vCPUs (AMD EPYC, Intel Xeon).", "HSE06 single point in VASP, 4 runs (164 atoms): 1,331 to 1,927 s each on 16 vCPUs (AMD EPYC, Intel Xeon)."]}